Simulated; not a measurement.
{"step": "N–H + H′₂ → N–H′ + HH′", "site": "a dangling bond on N, backed by two Si", "place": "0.3 Å into the amorphous SiO₂ from interface 2, Si(110) under nitrided SiO₂", "stack": "nitrided SiO₂ on Si(110)", "series": ["X–H + H′₂ → X–H′ + HH′ (X is the site's own atom), at the dangling bond that H131 leaves in a stack of nitrided SiO₂ on Si(110), and in stacks of the same bonding, by the channel's share of Ge"], "model": "The clean cell has 235 atoms and is 10.9 × 11.5 Å in the plane. It repeats 19 Å of Si and 13 Å of amorphous SiO₂, with no vacuum. In the plane the Si has r²SCAN's lattice constant (a = 5.444 Å). The film is one small, fully bonded network of about 2.3 g/cm³, which stands in for the glass. It has five N atoms near interface 1 and three near interface 2, but its band edges and permittivity are taken as the pure oxide's. The channel's atoms with one, two and three bonds to O or N number 11, 0 and 0 at interface 1, and 10, 0 and 1 at interface 2. The cell is one of 48 networks that were annealed by switching bonds under a model of springs, with four H atoms on chosen sorts of site. The learned potential PET-MAD relaxed the lowest, and r²SCAN chose among eight for a low energy, a clean gap, a small field in the channel and a usual density. The cell was aged until 47 anneals and pushes with PET-MAD proposed nothing that r²SCAN put 0.01 eV lower. r²SCAN then relaxed its atoms and its period. A real interface has many local structures, and this is only one.", "method": "Plane-wave PAW DFT in our DFT code, with waves that fade out about a cutoff of 510 eV and end at 561, the one k-point (¼, ¼, ¼) and 0.01 eV of Gaussian smearing. A model of springs sketched routes for this step, with its possible partners and the sides from which they meet. PET-MAD and another learned potential followed those, and proposed 2 routes. The meta-GGA r²SCAN took a single point at each one's top, and relaxed the ends of each, with all atoms free in a fixed lattice. It ran a climbing-image nudged elastic band of five inner images on 1 of them. The screened hybrid HSE06 then relaxed that route's ends and band again. The values in the double range-separated hybrid HISS are single points on HSE06's structures. The values in r²SCAN+rVV10 and the GGA RPBE are single points on r²SCAN's structures. The periodic images of each stage's fitted dipole are removed by this study's own model of layered dielectrics. Every functional's start, top and end were solved with a search for lower electronic states. This is one step at one site of one model, and another mechanism can be lower. The energies have no vibrations, tunnelling or temperature.", "known_errors": "Against 10 measured activation energies of H₂'s reaction with dangling bonds and of the H's loss, with zero-point terms, HSE06 was 0.35 eV off on average (16% of their size). That missed our marks, but beat predicting no change between like cases. The others' mean misses were: HISS 0.36 eV (17%), r²SCAN 0.39 eV (18%). At the Si and Ge of a channel, its barriers counted from H₂ in the gas were on average 0.33 eV too low (21%), and its energies to free an H atom 0.48 eV too high (18%). Some of the measured barriers count from H₂ dissolved in the oxide, which could move that first error by 0.1 eV (6%) either way. Those are all in Si, SiGe, SiC or SiO₂, and no other material's, passivant's or step's energy was checked. In 162 cases drawn at random, a wider search from another seed found a top over 0.1 eV lower in r²SCAN for 11, by up to 1.05 eV (65% of its barrier). In 124 cases, VASP's r²SCAN barrier on the same structures differed by 0.01 eV on average (0.9%).", "conventions": "The reaction energy is the end's less the start's. Each is this route's own local minimum, with the reactants or the products side by side, and their lowest form can lie well under it. Atoms keep their numbers in the clean stack, but for added ones and the site's own H, which follow those, and z runs across the layers. Each near atom is given in one periodic image, so a bond may cross the cell's edge. An IAO charge is an atom's charge in our DFT code's intrinsic atomic orbitals.", "bonds_in_HSE06": {"broken": ["N130–H236", "H237–H238"], "formed": ["N130–H237", "H236–H238"]}, "barrier_eV": {"HSE06": 3.21, "HISS": 3.38, "r²SCAN": 3.24, "r²SCAN+rVV10": 3.23, "RPBE": 3.21}, "reverse_barrier_eV": {"HSE06": 3.21, "HISS": 3.38, "r²SCAN": 3.24, "r²SCAN+rVV10": 3.23, "RPBE": 3.21}, "reaction_energy_eV": {"HSE06": 0.0, "HISS": 0.0, "r²SCAN": 0.0, "r²SCAN+rVV10": 0.0, "RPBE": 0.0}, "eV over the neutral passivated site alone and H₂ in the gas": {"start": {"HSE06": 0.35, "HISS": 0.31, "r²SCAN": 0.29, "r²SCAN+rVV10": 0.18, "RPBE": 0.63}, "top": {"HSE06": 3.56, "HISS": 3.69, "r²SCAN": 3.53, "r²SCAN+rVV10": 3.41, "RPBE": 3.84}, "end": {"HSE06": 0.35, "HISS": 0.3, "r²SCAN": 0.29, "r²SCAN+rVV10": 0.18, "RPBE": 0.63}}, "agreement_of_the_functionals": {"spread_of_the_barrier": "0.17 eV, or 5% of HSE06's barrier", "all_give_the_reaction_energy_one_sign": true}, "paths": {"HSE06": {"distance_along_it_angstrom": [0.0, 1.47, 3.2, 5.08, 7.12, 9.58, 11.44], "uncorrected_energy_eV": [0.0, 0.04, 0.1, 3.21, 0.36, 0.03, 0.0], "lengths_angstrom": {"N130–H236": [1.01, 1.01, 1.01, 1.68, 2.61, 2.64, 3.08], "N130–H237": [2.53, 3.13, 2.56, 1.65, 1.01, 1.01, 1.01], "H236–H238": [3.03, 2.51, 2.5, 0.94, 0.74, 0.74, 0.74], "H237–H238": [0.74, 0.74, 0.74, 0.89, 2.12, 3.1, 2.46]}}, "r²SCAN": {"distance_along_it_angstrom": [0.0, 0.94, 2.04, 3.78, 5.45, 7.44, 7.96], "uncorrected_energy_eV": [0.0, 0.02, 0.07, 3.25, 0.49, 0.02, 0.0], "lengths_angstrom": {"N130–H236": [1.02, 1.02, 1.02, 1.67, 2.58, 2.98, 3.08], "N130–H237": [2.54, 2.95, 2.49, 1.63, 1.01, 1.02, 1.02], "H236–H238": [3.03, 2.48, 2.59, 0.96, 0.73, 0.74, 0.74], "H237–H238": [0.74, 0.74, 0.74, 0.9, 1.85, 2.65, 2.46]}}}, "hydrogen's_vibrations_in_r²SCAN": {"moving_atoms_with_all_others_held": ["H236", "H237", "H238"], "harmonic_modes_per_cm": {"start": [253, 270, 412, 449, 524, 565, 1176, 3336, 4436], "top": ["1946i", 298, 443, 741, 773, 1105, 1469, 2428, 3012], "end": [248, 268, 409, 449, 524, 565, 1177, 3335, 4438]}, "zero_point_energy_to_add_eV": {"barrier": {"H": -0.072, "D": -0.051}, "reverse_barrier": {"H": -0.071, "D": -0.05}, "reaction_energy": {"H": -0.001, "D": 0.0}}}, "rates": {"about": "Estimates as (kT/h) exp(−barrier/kT), with any zero-point term above, and with no entropy or tunnelling. They are for atoms that already lie as at that end, so the supply of a reactant isn't in them. A barrier under 0.15 eV has none, nor has a path with no top between its ends, or an end that is held or that lies over a dip. The isotope ratio is from the harmonic partition functions of the modes above. An error of 0.1 eV is a factor of 18 at 125 °C, and of 6 at 400 °C.", "forward at 125 °C": {"log10_per_second": {"HSE06": -26.8, "HISS": -29.0, "r²SCAN": -27.2, "r²SCAN+rVV10": -27.1, "RPBE": -26.8}, "spread_in_decades": 2.2, "rate_over_that_with_D_for_every_moving_H": 3.0}, "forward at 400 °C": {"log10_per_second": {"HSE06": -10.3, "HISS": -11.6, "r²SCAN": -10.6, "r²SCAN+rVV10": -10.5, "RPBE": -10.3}, "spread_in_decades": 1.3, "rate_over_that_with_D_for_every_moving_H": 2.3}, "reverse at 125 °C": {"log10_per_second": {"HSE06": -26.8, "HISS": -29.0, "r²SCAN": -27.2, "r²SCAN+rVV10": -27.1, "RPBE": -26.8}, "spread_in_decades": 2.2, "rate_over_that_with_D_for_every_moving_H": 3.0}, "reverse at 400 °C": {"log10_per_second": {"HSE06": -10.4, "HISS": -11.6, "r²SCAN": -10.6, "r²SCAN+rVV10": -10.5, "RPBE": -10.4}, "spread_in_decades": 1.2, "rate_over_that_with_D_for_every_moving_H": 2.3}}, "electrons_in_HSE06": {"gap of Si, eV": 1.13, "start": {"iao_charges": {"H236": 0.32, "H237": 0.0, "H238": 0.01, "N130": -1.04}}, "top": {"iao_charges": {"H236": 0.29, "H237": 0.24, "H238": 0.09, "N130": -1.16}}, "end": {"iao_charges": {"H236": 0.01, "H237": 0.32, "H238": 0.0, "N130": -1.04}}}, "ends_in_HSE06": {"start": [{"atom": "H236", "bonds_angstrom": {"N130": 1.015}}, {"atom": "H237", "bonds_angstrom": {"H238": 0.741}}, {"atom": "H238", "bonds_angstrom": {"H237": 0.741}}, {"atom": "N130", "bonds_angstrom": {"H236": 1.015, "Si160": 1.689, "Si3": 1.715}, "bond_angles_degrees": [109.8, 116.9, 132.0]}], "end": [{"atom": "H236", "bonds_angstrom": {"H238": 0.741}}, {"atom": "H237", "bonds_angstrom": {"N130": 1.015}}, {"atom": "H238", "bonds_angstrom": {"H236": 0.741}}, {"atom": "N130", "bonds_angstrom": {"H237": 1.015, "Si160": 1.689, "Si3": 1.715}, "bond_angles_degrees": [109.7, 117.0, 131.9]}]}, "near_atoms_in_HSE06_angstrom": {"start": {"H238": [-1.8, 0.07, 1.1], "H237": [-1.14, 0.31, 0.87], "H236": [1.2, -0.27, 1.33], "O221": [-0.96, -1.17, -1.05], "O232": [1.35, -1.77, 0.08], "N130": [1.11, 0.48, 2.0], "Si149": [0.32, -2.12, -1.14], "O180": [2.05, 1.48, -0.15], "O191": [-2.07, 1.08, -1.76], "O171": [-0.37, 2.86, -0.73], "Si148": [-2.03, -0.49, -2.05], "Si160": [1.86, 1.87, 1.41], "Si3": [0.03, 0.23, 3.31], "O199": [-2.16, 2.47, 1.99], "O170": [-2.18, -2.16, 2.06], "Si146": [2.39, -2.81, 0.8], "Si4": [-1.06, -1.87, 3.25], "N129": [1.03, 3.39, 1.48], "Si1": [-1.25, 2.22, 3.33], "O194": [3.38, -1.94, 1.73], "Si158": [-3.41, 2.67, 1.01], "O188": [-3.92, 1.19, 0.63], "O224": [3.31, 2.16, 2.03]}, "top, those over 0.1 Å from the start": {"H238": [0.0, 0.0, 0.0], "H237": [0.15, 0.52, 0.71], "H236": [0.69, -0.19, 0.61], "O221": [-0.86, -1.29, -1.14], "O232": [1.37, -1.88, 0.01], "N130": [1.15, 0.59, 2.02], "Si149": [0.37, -2.34, -1.21], "O180": [2.06, 1.78, -0.08], "O191": [-1.98, 0.99, -1.66], "O171": [-0.27, 2.72, -0.67], "Si160": [1.93, 1.97, 1.52], "Si3": [0.14, 0.26, 3.34], "O199": [-2.23, 1.96, 1.95], "O170": [-2.09, -2.09, 2.06], "N129": [1.08, 3.49, 1.57], "Si1": [-1.29, 2.11, 3.31], "Si158": [-3.41, 2.56, 1.02], "O188": [-4.25, 1.33, 0.42], "O224": [3.44, 2.22, 2.02]}, "end, those over 0.1 Å from the start": {"H238": [-1.14, 0.31, 0.87], "H237": [1.2, -0.27, 1.33], "H236": [-1.8, 0.06, 1.1]}}, "run_times": ["r²SCAN relaxation in our DFT code (235 atoms): 43 s on 16 vCPUs (AMD EPYC).", "r²SCAN single point with a search for lower states in our DFT code, 4 runs (235 to 237 atoms): 89 to 311 s each on 16 vCPUs (AMD EPYC, Intel Xeon).", "sketches of the reaction's routes from a model of springs, 2 runs: 4 to 6 s each on 2 vCPUs (AMD EPYC).", "searches for saddles and their ends with a learned potential, and not DFT, 2 runs (237 atoms): 24 to 60 s each on one shared H100.", "r²SCAN single point in our DFT code, 5 runs (237 atoms): 36 to 107 s each on 16 vCPUs (Intel Xeon).", "r²SCAN relaxation of a reaction's end in our DFT code, 10 runs (237 atoms): 92 to 302 s each on 16 vCPUs (AMD EPYC, AMD EPYC 9755, Intel Xeon).", "search of the reaction's routes with the learned potential PET-MAD, 2 runs (237 atoms): 797 to 799 s each on 16 vCPUs (AMD EPYC).", "r²SCAN elastic band in our DFT code, 3 runs (237 atoms): 1,119 to 3,238 s each on 16 vCPUs (AMD EPYC, Intel Xeon).", "HSE06 relaxation in our DFT code (235 atoms): 224 s on 16 vCPUs (AMD EPYC).", "HSE06 single point with a search for lower states in our DFT code (235 atoms): 28 s on one H200.", "HSE06 relaxation of a reaction's end in our DFT code, 2 runs (237 atoms): 292 to 397 s each on 16 vCPUs (Intel Xeon, Intel Xeon 6975P-C).", "HSE06 elastic band in our DFT code (237 atoms): 2,155 s on 32 vCPUs (AMD EPYC).", "HSE06 single point with a search for lower states in our DFT code, 3 runs (237 atoms): 510 to 632 s each on 32 vCPUs (AMD EPYC, Intel Xeon).", "HISS single point with a search for lower states in our DFT code, 3 runs (237 atoms): 428 to 873 s each on 32 vCPUs (AMD EPYC, Intel Xeon).", "HISS single point with a search for lower states in our DFT code (235 atoms): 48 s on one H100.", "RPBE single point with a search for lower states in our DFT code, 4 runs (235 to 237 atoms): 74 to 137 s each on 16 vCPUs (AMD EPYC, Intel Xeon).", "r²SCAN+rVV10 single point with a search for lower states in our DFT code, 4 runs (235 to 237 atoms): 78 to 176 s each on 16 vCPUs (AMD EPYC, Intel Xeon).", "r²SCAN displacements of hydrogen in our DFT code, 3 runs (237 atoms): 505 to 772 s each on 16 vCPUs (Intel Xeon, Intel Xeon 6975P-C)."]}